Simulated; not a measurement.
{"material": "amorphous SiO₂/largely crystalline HfO₂ with an oxide layer of 50% Sn and 50% Zr", "family": "dipole layers between amorphous silica and largely crystalline hafnia", "design": {"dopant": "Zr", "codopant": "Sn", "share": 50}, "added_cations_1e14_per_cm2": {"Sn": 3.63, "Zr": 3.63}, "method": "Learned potentials made this structure. NEP89 quenched the two films, and PET-MAD relaxed them, and then, with every mass set to 25 u, melted the middle of the stack at 5000 K, held it at 3200 K for 4.5 ps, cooled it to 1400 K in 9 ps and then to 100 K, and relaxed it. r²SCAN at 500 eV (PAW, Γ point, dipole correction) then relaxed it for up to 12 steps, towards 0.12 eV/Å. Atoms tagged 0 stayed where the potentials put them, and those tagged 2 moved as one body. The undoped stacks' and crystalline oxides' values were calculated beforehand in the DFT code, with the same PAW files. A threshold shift is the vacuum step of a blank, which is the same stack with a layer of HfO₂, less this stack's.", "check_against_measurements": "This method missed its check: for six elements, differences between mean shifts were 0.32 V off, where 0.25 was allowed and predicting no change gives 0.44. That supports a large change's direction, and not its size. The other quantities are unchecked. No measured shift was compared for Sn. No measured shift was compared for Zr.", "limits": "There is no silicon channel, gate metal or fixed charge, and the layer was put at the interface by hand. The potentials have no explicit long-range electrostatics. PET-MAD's energies favour large dipoles more than r²SCAN's do, so it probably exaggerates differences between layers. The slab's free faces can set its gap. The melt's height is fixed by an assumed volume for each oxide, which the added thickness mostly repeats.", "note": "This is one small glass. Its step scatters from glass to glass by 0.6 to 1.2 V, depending on the layer, so only the mean of many is a prediction. A state's shares are as the DFT code divides it among the atoms, and another division would give other shares.", "zero_of_the_shifts": "The blank only adds HfO₂ to HfO₂, which should shift nothing, yet its vacuum step lies 0.26 ± 0.05 V from that of the stack with no layer, for an unknown cause. So the zero of these shifts is unsure by about that much, and those from the blank were mostly more negative than the measured ones. This layer's mean shift is negative from the blank and positive from the stack with no layer, so the calculation doesn't show which way it moves a threshold.", "threshold_shift_of_all_cells_V": {"mean": -0.092, "standard_error": 0.066, "cells": 121, "mean_from_the_stack_with_no_layer": 0.193}, "r2SCAN": {"vacuum_step_hafnia_less_silica_eV": -1.075, "slab_gap_eV": 1.717, "highest_filled_state_shares": {"Si": 0.0, "O": 0.96, "Hf": 0.04, "Sn": 0.0, "Zr": 0.0}, "lowest_empty_state_shares": {"Si": 0.01, "O": 0.52, "Hf": 0.03, "Sn": 0.44, "Zr": 0.0}, "threshold_shift_V": -0.842, "largest_force_left_eV_per_angstrom": 0.281, "dopants": {"Sn": {"effective_coordination_number": 4.84, "oxygen_bond_angstrom": 2.022, "share_of_its_oxygens_on_Si": 0.32, "share_of_its_oxygens_on_Hf": 0.63}, "Zr": {"effective_coordination_number": 5.62, "oxygen_bond_angstrom": 2.085, "share_of_its_oxygens_on_Si": 0.15, "share_of_its_oxygens_on_Hf": 0.75}}, "Si_O_Si_bridges": 43, "oxygens_on_one_Si": 10, "O_O_bonds": 0}, "structure_from_the_learned_potentials": {"cell_angstrom": [10.5, 10.5, 29.0], "elements": "Si Si O O Si O Si O O O O O Si O O O Si O O O O Si O O Si O O O O O Si O O O O O O Si O O Si O O O Si O O O O O O Si O Si O O O Si O Si Si O Si Si Si Si Si O Si O Si O O O O Hf O Hf O O Hf O O Hf Hf Hf O Hf Hf O Hf O O O O O O O O Hf Hf O O O Hf Hf O Hf O O O O O Hf O O Hf Hf O O O Hf O O O O O Hf O O O Hf Hf O O O O Hf Hf Hf O O O O O Sn Zr Zr O Zr O O O O O O O Zr Sn O O O Sn O O O O Sn", "tags": "111011001010100101001111001110011000111011100111001000000111101000000110222122221111121121111222212122212212221121122211112111211122212211212121111111111111111111111111", "positions_angstrom": [[0.711, 8.063, 10.499], [1.863, 5.17, 10.207], [9.731, 7.745, 9.808], [8.092, 8.083, 7.646], [0.274, 3.048, 8.927], [5.693, 8.139, 12.209], [3.524, 4.917, 7.671], [3.116, 3.634, 6.727], [1.511, 9.31, 9.754], [4.098, 6.416, 5.18], [4.156, 3.137, 11.214], [0.769, 2.7, 5.75], [2.373, 1.254, 14.507], [2.774, 8.664, 6.149], [2.64, 6.227, 7.312], [7.632, 1.357, 9.593], [5.498, 5.743, 5.812], [0.623, 4.571, 9.313], [1.29, 6.825, 5.224], [4.812, 10.078, 5.744], [3.18, 7.829, 12.799], [5.018, 4.531, 11.4], [1.659, 6.77, 10.229], [3.358, 0.624, 10.537], [6.309, 0.128, 5.938], [5.06, 5.32, 7.318], [3.964, 8.517, 10.315], [4.319, 6.002, 11.343], [3.172, 4.731, 9.254], [6.863, 2.955, 7.381], [2.055, 2.389, 6.706], [5.14, 1.986, 9.089], [10.219, 8.47, 15.053], [10.346, 6.828, 7.565], [1.585, 2.335, 8.265], [8.13, 5.674, 8.659], [9.874, 3.501, 12.842], [7.348, 0.736, 11.091], [0.58, 6.198, 13.968], [6.619, 6.899, 5.756], [9.273, 2.975, 11.437], [10.245, 2.353, 10.292], [8.163, 4.957, 14.695], [3.594, 10.123, 8.179], [2.75, 7.057, 5.918], [6.107, 4.597, 10.177], [7.395, 6.835, 10.79], [7.632, 9.639, 11.242], [6.418, 1.572, 5.178], [9.166, 7.465, 5.324], [8.319, 1.729, 11.993], [3.431, 10.082, 6.572], [10.021, 4.987, 5.813], [7.791, 7.989, 6.038], [2.642, 0.963, 6.208], [6.151, 4.342, 5.204], [6.517, 0.387, 7.523], [4.26, 7.607, 11.652], [2.109, 10.125, 14.323], [3.083, 9.743, 9.695], [4.564, 1.702, 10.588], [9.66, 3.036, 7.734], [7.532, 5.346, 10.147], [9.029, 7.041, 8.485], [10.364, 6.546, 5.954], [6.956, 3.012, 5.748], [6.589, 1.735, 8.408], [8.534, 3.008, 5.351], [9.867, 3.431, 6.159], [1.809, 4.583, 11.693], [7.252, 8.12, 11.8], [7.341, 9.453, 5.485], [6.015, 7.416, 23.815], [8.407, 9.165, 21.808], [3.208, 0.415, 23.763], [7.259, 5.156, 16.592], [5.686, 2.166, 22.004], [9.824, 0.412, 22.294], [6.014, 0.416, 23.816], [3.158, 9.167, 21.806], [3.575, 9.255, 19.445], [3.993, 1.538, 14.31], [3.078, 10.031, 17.576], [4.88, 2.168, 19.205], [6.993, 1.531, 16.696], [7.159, 9.165, 23.393], [9.257, 5.565, 17.477], [8.939, 2.099, 19.607], [4.573, 7.416, 22.289], [3.206, 4.521, 14.464], [2.338, 6.026, 19.764], [0.051, 3.747, 15.292], [3.671, 5.55, 18.399], [5.686, 5.665, 22.003], [3.157, 2.167, 21.806], [0.766, 0.412, 23.819], [3.157, 5.669, 21.807], [7.16, 4.703, 18.68], [8.456, 3.916, 23.768], [8.909, 5.789, 19.498], [1.911, 5.663, 23.394], [6.015, 3.917, 23.817], [0.436, 9.164, 22.006], [5.381, 4.531, 15.858], [7.16, 5.665, 23.394], [1.91, 2.163, 23.394], [7.229, 7.105, 19.46], [7.16, 2.164, 23.394], [0.765, 3.914, 23.822], [3.206, 3.915, 23.762], [3.068, 7.514, 15.612], [7.772, 7.176, 16.028], [8.407, 2.167, 21.809], [1.576, 8.2, 13.851], [9.03, 8.623, 18.038], [3.207, 7.416, 23.765], [9.823, 7.413, 22.294], [4.574, 3.916, 22.29], [7.205, 1.717, 18.801], [4.594, 0.412, 20.142], [9.089, 1.054, 15.398], [0.223, 4.196, 17.288], [0.435, 5.663, 22.007], [5.233, 8.964, 18.167], [7.375, 10.019, 16.648], [9.907, 7.392, 20.223], [0.434, 2.164, 22.009], [5.565, 5.802, 19.33], [5.174, 1.893, 17.239], [4.952, 3.986, 20.159], [0.767, 7.413, 23.818], [1.912, 9.162, 23.393], [9.823, 3.913, 22.295], [9.334, 3.941, 20.238], [8.456, 7.416, 23.768], [8.456, 0.414, 23.766], [1.906, 7.876, 19.306], [7.01, 8.192, 17.728], [4.574, 0.417, 22.291], [3.604, 5.693, 16.252], [5.685, 9.166, 22.003], [9.667, 0.35, 20.176], [8.407, 5.668, 21.809], [1.985, 1.635, 16.039], [0.594, 8.388, 12.083], [1.315, 4.218, 13.628], [1.818, 1.147, 17.959], [9.083, 6.774, 14.463], [0.342, 10.202, 17.577], [0.142, 9.17, 19.384], [6.712, 2.287, 14.755], [10.488, 2.394, 18.258], [5.752, 6.473, 17.36], [5.798, 1.046, 11.45], [8.179, 7.752, 13.055], [1.865, 5.017, 16.699], [4.357, 7.331, 20.198], [8.8, 2.883, 14.603], [4.943, 3.266, 14.346], [8.526, 4.284, 10.844], [3.017, 2.486, 18.799], [8.194, 3.227, 16.656], [4.232, 9.355, 16.024], [0.718, 5.187, 19.124], [1.805, 10.398, 19.682], [1.593, 2.22, 13.483], [5.722, 4.301, 12.837], [9.41, 9.775, 16.311]]}, "structure_after_r2SCAN": {"cell_angstrom": [10.5, 10.5, 29.0], "elements": "Si Si O O Si O Si O O O O O Si O O O Si O O O O Si O O Si O O O O O Si O O O O O O Si O O Si O O O Si O O O O O O Si O Si O O O Si O Si Si O Si Si Si Si Si O Si O Si O O O O Hf O Hf O O Hf O O Hf Hf Hf O Hf Hf O Hf O O O O O O O O Hf Hf O O O Hf Hf O Hf O O O O O Hf O O Hf Hf O O O Hf O O O O O Hf O O O Hf Hf O O O O Hf Hf Hf O O O O O Sn Zr Zr O Zr O O O O O O O Zr Sn O O O Sn O O O O Sn", "tags": "111011001010100101001111001110011000111011100111001000000111101000000110222122221111121121111222212122212212221121122211112111211122212211212121111111111111111111111111", "positions_angstrom": [[0.714, 8.072, 10.41], [1.866, 5.166, 10.171], [9.719, 7.753, 9.802], [8.092, 8.083, 7.646], [0.277, 3.05, 8.9], [5.701, 8.154, 12.218], [3.524, 4.917, 7.671], [3.116, 3.634, 6.727], [1.526, 9.302, 9.688], [4.098, 6.416, 5.18], [4.16, 3.133, 11.222], [0.769, 2.7, 5.75], [2.496, 1.308, 14.526], [2.774, 8.664, 6.149], [2.64, 6.227, 7.312], [7.626, 1.384, 9.606], [5.498, 5.743, 5.812], [0.612, 4.574, 9.306], [1.29, 6.825, 5.224], [4.812, 10.078, 5.744], [3.176, 7.841, 12.726], [5.019, 4.54, 11.332], [1.65, 6.764, 10.232], [3.354, 0.613, 10.544], [6.309, 0.128, 5.938], [5.06, 5.32, 7.318], [3.99, 8.524, 10.278], [4.338, 6.019, 11.304], [3.182, 4.729, 9.253], [6.863, 2.955, 7.381], [2.055, 2.389, 6.706], [5.136, 1.978, 9.09], [10.272, 8.478, 14.902], [10.346, 6.828, 7.565], [1.585, 2.335, 8.265], [8.13, 5.674, 8.659], [9.972, 3.465, 12.726], [7.333, 0.762, 11.092], [0.639, 6.221, 13.796], [6.619, 6.899, 5.756], [9.263, 2.982, 11.359], [10.223, 2.332, 10.241], [8.171, 4.956, 14.51], [3.594, 10.123, 8.179], [2.75, 7.057, 5.918], [6.089, 4.585, 10.101], [7.34, 6.853, 10.74], [7.622, 9.663, 11.217], [6.418, 1.572, 5.178], [9.166, 7.465, 5.324], [8.305, 1.769, 11.993], [3.431, 10.082, 6.572], [10.021, 4.987, 5.813], [7.791, 7.989, 6.038], [2.642, 0.963, 6.208], [6.151, 4.342, 5.204], [6.517, 0.387, 7.523], [4.288, 7.616, 11.602], [2.433, 10.074, 14.537], [3.095, 9.747, 9.673], [4.556, 1.696, 10.579], [9.66, 3.036, 7.734], [7.501, 5.353, 10.116], [9.029, 7.041, 8.485], [10.364, 6.546, 5.954], [6.956, 3.012, 5.748], [6.589, 1.735, 8.408], [8.534, 3.008, 5.351], [9.867, 3.431, 6.159], [1.869, 4.558, 11.647], [7.246, 8.139, 11.744], [7.341, 9.453, 5.485], [6.082, 7.572, 23.531], [8.474, 9.321, 21.524], [3.274, 0.571, 23.479], [7.263, 5.145, 16.414], [5.753, 2.322, 21.72], [9.891, 0.568, 22.009], [6.082, 0.572, 23.532], [3.225, 9.322, 21.522], [3.494, 9.407, 19.315], [4.114, 1.475, 14.327], [2.971, 10.263, 17.495], [4.882, 2.275, 18.957], [6.961, 1.547, 16.508], [7.226, 9.321, 23.109], [9.263, 5.646, 17.187], [8.866, 2.271, 19.391], [4.64, 7.571, 22.005], [3.262, 4.456, 14.342], [2.292, 6.193, 19.568], [0.073, 3.793, 15.109], [3.628, 5.642, 18.226], [5.753, 5.821, 21.719], [3.224, 2.322, 21.522], [0.832, 0.568, 23.535], [3.224, 5.824, 21.522], [7.184, 4.799, 18.477], [8.522, 4.072, 23.483], [8.912, 5.924, 19.248], [1.978, 5.818, 23.11], [6.082, 4.072, 23.533], [0.503, 9.32, 21.722], [5.404, 4.46, 15.743], [7.227, 5.82, 23.11], [1.977, 2.319, 23.11], [7.203, 7.237, 19.128], [7.227, 2.32, 23.11], [0.832, 4.069, 23.538], [3.273, 4.071, 23.478], [3.164, 7.544, 15.452], [7.742, 7.196, 15.796], [8.474, 2.322, 21.525], [1.505, 8.073, 13.675], [8.977, 8.73, 17.778], [3.274, 7.572, 23.481], [9.89, 7.569, 22.01], [4.641, 4.072, 22.005], [7.152, 1.774, 18.59], [4.646, 0.496, 19.841], [9.173, 1.087, 15.193], [0.27, 4.343, 17.067], [0.502, 5.819, 21.723], [5.057, 9.019, 17.439], [7.341, 10.05, 16.309], [9.925, 7.515, 19.937], [0.501, 2.32, 21.725], [5.551, 5.907, 19.116], [5.144, 1.905, 17.003], [5.005, 4.095, 19.89], [0.834, 7.569, 23.534], [1.979, 9.318, 23.109], [9.89, 4.069, 22.01], [9.375, 4.101, 19.96], [8.523, 7.572, 23.484], [8.523, 0.57, 23.482], [1.886, 8.034, 19.047], [6.976, 8.233, 17.364], [4.642, 0.573, 22.007], [3.699, 5.672, 16.122], [5.752, 9.322, 21.719], [9.684, 0.541, 19.871], [8.474, 5.823, 21.525], [1.998, 1.789, 15.976], [0.572, 8.462, 11.986], [1.377, 4.126, 13.519], [1.68, 1.37, 17.918], [9.111, 6.734, 14.324], [0.364, 10.272, 17.346], [0.079, 9.303, 19.166], [6.754, 2.268, 14.549], [10.449, 2.565, 18.051], [5.704, 6.488, 17.111], [5.786, 1.059, 11.465], [8.235, 7.767, 12.954], [1.87, 5.21, 16.411], [4.408, 7.533, 19.883], [8.803, 2.88, 14.407], [5.002, 3.243, 14.195], [8.497, 4.313, 10.859], [3.022, 2.649, 18.564], [8.165, 3.235, 16.462], [3.711, 9.346, 15.992], [0.73, 5.345, 18.853], [1.772, 10.545, 19.552], [1.714, 2.106, 13.383], [5.778, 4.339, 12.748], [9.424, 9.831, 16.09]]}, "run_times": ["melt and quench of 2 cells with the learned potential PET-MAD, 64 runs (168 atoms): 2,034 to 7,077 s each on 4 vCPUs (AMD EPYC, Intel Xeon).", "r²SCAN relaxation, 127 runs (168 atoms): 129 to 1,223 s each on 16 vCPUs (AMD EPYC, Intel Xeon).", "HSE06 single point, 4 runs (168 atoms): 592 to 696 s each on 16 vCPUs (AMD EPYC, Intel Xeon)."]}